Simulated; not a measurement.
{"formula": "Pb(HF2)F3", "space_group": "C2/c", "property": "Bader charges", "method": {"name": "r²SCAN+rVV10, with Bader's analysis of the density", "program": "our DFT code", "known_error": "In our tests on over 100 crystals, our DFT code's and VASP's mean charges of an element differed by 0.01 e in the median, and by about 0.3 e at most, in perchlorates, where our DFT code's match a calculation with all the electrons."}, "notes": ["Sites are numbered by element in the order of the structure's list, and are given only where an element's atoms differ by 0.05 e or more.", "A Bader charge is not an oxidation state: in a salt it's usually smaller, and in an alloy it also counts how the atoms share the space.", "Our own script averages the atoms' charges, and gives any maximum of the density on a bond between two like atoms of a non-metal or metalloid to those atoms.", "The values leave out spin–orbit coupling.", "The remaining notes are on the crystal's structure and ground state.", "The gap of a halide in r²SCAN+rVV10 is typically 25 to 35% too narrow, by our tests."], "structure": {"cell": {"a": 9.829, "b": 5.229, "c": 8.19, "beta": 124.72}, "sites": [["Pb", "4a", 0, 0, 0], ["H", "4e", 0, 0.3654, 0.25], ["F", "4e", 0, 0.8624, 0.25], ["F", "8f", 0.0631, 0.3518, 0.4176], ["F", "8f", 0.2337, 0.1038, 0.1751]], "relaxed_in": "r²SCAN+rVV10", "starting_structure": "a calculated one from the Alexandria database"}, "values": {"mean_charges_e": {"Pb": 2.51, "H": 0.74, "F": -0.65}, "charges_of_unlike_sites_e": {"F1": -0.68, "F2": -0.7, "F3": -0.59}, "mean_basin_volumes_Å3": {"Pb": 13.2, "H": 0.8, "F": 14.5}}, "ground_state": {"method": "r²SCAN+rVV10", "program": "our DFT code", "energy_above_hull_meV_per_atom": 63, "magnetic_order": "none"}, "run_times": {"this_property": ["Our DFT code, r²SCAN+rVV10 single point with Bader charges (14 atoms, 240 k-points): 15 s on 16 vCPUs (Intel Xeon)."]}}